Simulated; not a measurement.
{"formula": "MnV2Se4", "space_group": "C2/m", "property": "Bader charges", "method": {"name": "r²SCAN, with Bader's analysis of the density", "program": "our DFT code", "known_error": "In our tests on over 100 crystals, our DFT code's and VASP's mean charges of an element differed by 0.01 e in the median, and by about 0.3 e at most, in perchlorates, where our DFT code's match a calculation with all the electrons."}, "notes": ["Sites are numbered by element in the order of the structure's list, and are given only where an element's atoms differ by 0.05 e or more.", "A Bader charge is not an oxidation state: in a salt it's usually smaller, and in an alloy it also counts how the atoms share the space.", "Our own script averages the atoms' charges, and gives any maximum of the density on a bond between two like atoms of a non-metal or metalloid to those atoms.", "The remaining notes are on the crystal's structure and ground state.", "r²SCAN can choose the wrong magnetic order, or give one to a crystal that really has none."], "caution": "The crystal's structure or ground state is in some doubt; see the notes after the results.", "structure": {"cell": {"a": 13.545, "b": 3.687, "c": 6.245, "beta": 115.35}, "sites": [["Mn", "2a", 0, 0, 0], ["V", "4i", 0.2548, 0, 0.2949], ["Se", "4i", 0.1199, 0, 0.4633], ["Se", "4i", 0.3588, 0, 0.0167]], "relaxed_in": "r²SCAN", "starting_structure": "a calculated one from the Open Quantum Materials Database"}, "values": {"mean_charges_e": {"Mn": 1.17, "V": 1.36, "Se": -0.97}, "charges_of_unlike_sites_e": {"Se1": -0.93, "Se2": -1.01}, "mean_basin_volumes_Å3": {"Mn": 12.1, "V": 10.6, "Se": 26.9}}, "ground_state": {"method": "r²SCAN", "program": "our DFT code", "energy_above_hull_meV_per_atom": 1, "magnetic_order": "antiferromagnetic"}, "notes_on_the_results": {"notes": ["The remaining notes are on the crystal's structure and ground state.", "In its magnetic order, a distortion shifts atoms by up to 0.02 Å, which is averaged out in the structure that is given.", "Without a U, the gap in r²SCAN of a compound with moments on an open d shell can be several times too narrow."]}, "run_times": {"this_property": ["Our DFT code, r²SCAN single point with Bader charges (14 atoms, 144 k-points, spin-polarised): 79 s on 16 vCPUs (AMD EPYC)."]}}